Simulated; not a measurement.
{"formula": "BaIn4", "space_group": "I4/mmm", "property": "Seebeck coefficient against doping and temperature", "of": {"carriers": "electrons"}, "method": {"name": "Boltzmann equation at a constant relaxation time, on r²SCAN's bands with spin–orbit coupling", "program": "The DFT code and BoltzTraP2 26.3.1", "known_error": "In our tests on six undoped semimetals at 300 K, it had the wrong sign in four, and missed the measured coefficients by 9 to 177 μV/K. In later tests with the DFT code on ScAs and WSi₂, whose bands overlap by over 1 eV, it had the right signs, and missed their small coefficients by up to 7 μV/K. Our only test on a doped crystal whose bands overlap by over 0.1 eV in r²SCAN was Cu₃SbSe₄, which is really a semiconductor, and there it missed measured coefficients by up to 340 μV/K."}, "notes": ["Each mass is that of one parabolic band with as many electrons and the same conductivity or Seebeck coefficient. Those are of the electrons alone, and count the undoped crystal's own among them.", "The values without an axis are for grains of all orientations side by side.", "While one sign of carrier conducts, the coefficient depends on how the relaxation time changes with energy, and not on its length. The second set of values has scattering in proportion to the density of states, which in doped crystals missed measurements by more, nearly always falling short, and sometimes had the wrong sign. Among undoped semimetals it had the measured sign in CoSi, NbP, NbAs, TaAs and ScAs, but on r²SCAN's bands not in Fe₂VAl.", "Doping only moves the Fermi level in the static crystal's bands, which is crude at 10²¹ per cm³. Phonon drag and polarons are left out, and whether the crystal can be so doped or so heated isn't calculated."], "caution": "Some of these results are doubtful; see the notes after them.", "structure": {"cell": {"a": 5.006, "c": 12.103}, "sites": [["Ba", "2a", 0, 0, 0], ["In", "4d", 0, 0.5, 0.25], ["In", "4e", 0, 0, 0.3828]], "relaxed_in": "r²SCAN", "starting_structure": "a calculated one from the Materials Project"}, "values": {"seebeck_coefficient_microvolt_per_K": null}, "ground_state": {"method": "r²SCAN", "program": "dft", "energy_above_hull_meV_per_atom": 0, "magnetic_order": "none"}, "notes_on_the_results": {"notes": ["The interpolation misses further points by about 31 meV, which is more than our check allows. So the figures are only a guide, and aren't counted as this crystal's values.", "The undoped crystal's own electrons and holes change the coefficient by 10 μV/K or more up to 10²⁰ per cm³ at 300 K, up to 10²¹ at 600 K and up to 10²¹ at 900 K, and the second set's often at heavier doping and lower temperature too. Those values, of which some even have their sign reversed, hang on the overlap, and on giving electrons and holes the same relaxation time. r²SCAN can close a real gap.", "The bands have an overlap of 1.13 eV, against an overlap of 0.87 eV without spin–orbit coupling. A narrow gap or an overlap can change much with the method, and these results with it.", "Within 0.3 eV of their bottom, the conduction bands have minima at a point near k = (0.13, 0.12, 0.08) (8 valleys). Here k is in the reciprocal axes of the conventional cell. Valleys with a barrier of under 15 meV between them count as one.", "BoltzTraP2 interpolated the bands from 705 k-points that symmetry leaves distinct, and misses further points in and around the overlap by about 31 meV.", "If the real crystal has a gap, even HSE06 may leave it too narrow or closed, since the structure was relaxed without one, which can move the bonds that set it.", "The undoped values hang on the overlap, and the coefficient above all on the assumption that electrons and holes have the same relaxation time. At 300 K the two sets disagree even in its sign, so the bands alone don't settle it.", "The highest power factor is sought among the dopings of 10¹⁷ to 10²¹ per cm³ that give the coefficient the carriers' own sign, and leave the Fermi level within 0.5 eV of the overlap. At 600 and 900 K it is still rising at one of those limits. At 300, 600 and 900 K its coefficient is under 100 μV/K in size, so the carriers' own conduction of heat would leave a poor thermoelectric.", "The remaining notes are on the crystal's structure and ground state.", "Learned potentials relaxed some other structures of this formula and put them higher, and DFT didn't calculate them, so one may still be lower."]}, "run_times": {"this_property": ["r²SCAN+SOC single point with band energies, 4 runs (5 atoms, 400 k-points): from 9 s (bands at 30 k-points) to 37 s (bands at 269 k-points) on 16 vCPUs (AMD EPYC), summing to 99 s.", "BoltzTraP2, band interpolation and Boltzmann transport (5 atoms, 7 bands, 705 irreducible k-points): 18 s on 4 vCPUs (Intel Xeon).", "BoltzTraP2, band interpolation and search for valleys (5 atoms, 7 bands, 705 irreducible k-points): 15 s on 4 vCPUs (Intel Xeon).", "Together these used 29 vCPU-minutes."]}}